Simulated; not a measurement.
{"material": "amorphous Si₀.₈La₀.₂O₁.₁₆N₀.₅ on Si", "family": "amorphous insulators on silicon, germanium and other cubic channels", "design": {"channel": "Si", "host": "Si", "guest": "La", "share": 0.2, "nitrogen": 0.3}, "what": "one periodic stack of amorphous Si₀.₈La₀.₂O₁.₁₆N₀.₅ and Si(001), with two interfaces", "formula": "La10N28O67Si127", "method": "A stack is periodic, with two abrupt interfaces on Si(001), and has no native oxide, interlayer, hydrogen or fixed charge. The insulator has just enough extra anions to take the electrons of the faces' cut bonds. The insulator was melted and quenched between the faces by the learned potential PET-MAD, with every mass set to 25 u, under restraints that keep the channel whole, its back bonds free of anions, the anions apart and the film unpolarised. Then r²SCAN relaxed it for up to about eight steps at one k-point, with the channel's inner planes held, and lined up the two sides by the potentials at their atoms. The insulator's edges are medians over 6 cells of the glass alone, which PET-MAD quenched and r²SCAN relaxed. They are from PBE0 with 1/ε∞ of exact exchange, in one snapshot of PET-MAD's zero-point and 300 K vibrations. The channel's edges are HSE06's at r²SCAN's lattice, with the valence edge raised as spin–orbit coupling raises r²SCAN's. The code is our DFT code, but for the channel's lattice and spin–orbit shift and the glass's ε∞, which are VASP's.", "check_against_measurements": {"summary": "This method failed its check, against internal photoemission from one group on 12 channels and photoemission from seven groups on silicon. Between channels, a change in the insulator's conduction edge over the channel's valence edge was 0.68 eV off (root mean square), where 0.5 was allowed and predicting no change gives 0.70. A change of insulator was 0.69 eV off for electrons, against 0.64, and 0.87 for holes, against 0.92. Without silica, both were about twice as far off as predicting no change. Against internal photoemission, the conduction edges of insulators other than silica lay 0.5 eV too low on silicon, on average, and 0.5 eV too high on germanium. Barriers for holes were 0.7 eV too high on average, and Al₂O₃'s and HfO₂'s on silicon 0.9 to 2.3 eV too high. Nine of the alloy channels weren't compared, SiGe among them. The channel's gap, which the barrier for electrons subtracts, is unchecked, as are the density, the permittivity and the bonds.", "properties": {}}, "caveats": ["The potential feels no long-range field, and it sets where the ions near the interface end up, and so the interface's dipole. Melting eight pairs again in r²SCAN moved their mean barriers by up to 0.7 eV, and the standard errors leave that out.", "A stack has a gap if r²SCAN gives it over 0.3 eV at its one k-point. The others are averaged in, and the mean is unsound if they are the majority.", "By our own rule, a cell is partly crystallised if its cations' strongest Bragg peak is over half a perfect crystal's. Glassy ones have 0.15 to 0.4 of it, and some lie between.", "The hybrid's gaps of these glasses can miss those of real films by about 2 eV either way. Silica's is 9.9 eV against a measured 8.9 (Afanas'ev and Stesmans, 2000)."], "against_photoemission": "This very pair wasn't compared. In the check's Si₀.₅₇Hf₀.₄₃O₁.₂₆N₀.₄₉ on Si, the insulator's conduction edge over the channel's valence edge is 0.38 eV above one group's measured value, and the barrier for holes is 0.60 eV above one group's measured value. Nitrogen moves the valence edge, and this design may miss by another amount.", "this_stack": {"electron_barrier_ev": 2.468, "hole_barrier_ev": 2.482, "r2scan_gap_at_one_k_point_ev": 0.09}, "mean_of_all_stacks": {"electron_barrier_ev": 1.963, "hole_barrier_ev": 2.996, "percent_with_a_gap": 70.0}, "partly_crystallised": false, "strongest_bragg_peak_of_the_cations": 0.158, "mean_atom_of_the_channel_faces": {"bonds_to_insulator_anions": 1.875, "bonds_to_insulator_cations": 0.125, "bonds_along_the_face": 0.0, "share_with_under_four_bonds": 0.0}, "largest_force_left_ev_angstrom": 0.086, "quench_ps": 13.8, "structure_from_learned_potential": {"lattice_angstrom": [[10.88, 0.0, 0.0], [0.0, 10.88, 0.0], [0.0, 0.0, 31.984]], "sites_fractional": [["Si", 0.0423, 0.0443, 0.4252], ["Si", 0.2469, 0.2438, 0.4172], ["Si", 0.9689, 0.4585, 0.4313], ["Si", 0.274, 0.7492, 0.4283], ["Si", 0.5209, 0.0534, 0.4156], ["Si", 0.7581, 0.2432, 0.4147], ["Si", 0.4653, 0.4358, 0.4352], ["Si", 0.7393, 0.7347, 0.4301], ["Si", 0.1188, 0.3798, 0.3823], ["Si", 0.3771, 0.1385, 0.3714], ["Si", 0.141, 0.8803, 0.3869], ["Si", 0.3767, 0.602, 0.3878], ["Si", 0.6229, 0.3805, 0.3841], ["Si", 0.8879, 0.1171, 0.3775], ["Si", 0.6195, 0.8721, 0.3854], ["Si", 0.8829, 0.6264, 0.3877], ["Si", 0.0034, 0.2527, 0.3382], ["Si", 0.2513, 0.9983, 0.3384], ["Si", 0.0078, 0.7533, 0.3438], ["Si", 0.2476, 0.5003, 0.3406], ["Si", 0.5099, 0.2626, 0.3363], ["Si", 0.7479, 0.9931, 0.3406], ["Si", 0.4964, 0.7421, 0.3431], ["Si", 0.7523, 0.5078, 0.3425], ["Si", 0.125, 0.125, 0.2976], ["Si", 0.375, 0.375, 0.2976], ["Si", 0.125, 0.625, 0.2976], ["Si", 0.375, 0.875, 0.2976], ["Si", 0.625, 0.125, 0.2976], ["Si", 0.875, 0.375, 0.2976], ["Si", 0.625, 0.625, 0.2976], ["Si", 0.875, 0.875, 0.2976], ["Si", 0.0, 0.0, 0.2551], ["Si", 0.25, 0.25, 0.2551], ["Si", 0.0, 0.5, 0.2551], ["Si", 0.25, 0.75, 0.2551], ["Si", 0.5, 0.0, 0.2551], ["Si", 0.75, 0.25, 0.2551], ["Si", 0.5, 0.5, 0.2551], ["Si", 0.75, 0.75, 0.2551], ["Si", 0.125, 0.375, 0.2126], ["Si", 0.375, 0.125, 0.2126], ["Si", 0.125, 0.875, 0.2126], ["Si", 0.375, 0.625, 0.2126], ["Si", 0.625, 0.375, 0.2126], ["Si", 0.875, 0.125, 0.2126], ["Si", 0.625, 0.875, 0.2126], ["Si", 0.875, 0.625, 0.2126], ["Si", 0.0, 0.25, 0.1701], ["Si", 0.25, 0.0, 0.1701], ["Si", 0.0, 0.75, 0.1701], ["Si", 0.25, 0.5, 0.1701], ["Si", 0.5, 0.25, 0.1701], ["Si", 0.75, 0.0, 0.1701], ["Si", 0.5, 0.75, 0.1701], ["Si", 0.75, 0.5, 0.1701], ["Si", 0.125, 0.125, 0.1276], ["Si", 0.375, 0.375, 0.1276], ["Si", 0.125, 0.625, 0.1276], ["Si", 0.375, 0.875, 0.1276], ["Si", 0.625, 0.125, 0.1276], ["Si", 0.875, 0.375, 0.1276], ["Si", 0.625, 0.625, 0.1276], ["Si", 0.875, 0.875, 0.1276], ["Si", 0.0044, 0.9957, 0.0831], ["Si", 0.2438, 0.2571, 0.0831], ["Si", 0.9986, 0.5053, 0.0821], ["Si", 0.2518, 0.7483, 0.0829], ["Si", 0.4997, 0.002, 0.087], ["Si", 0.7412, 0.257, 0.0864], ["Si", 0.4992, 0.5029, 0.0831], ["Si", 0.7467, 0.7512, 0.0854], ["Si", 0.1293, 0.3892, 0.036], ["Si", 0.37, 0.1212, 0.0464], ["Si", 0.1229, 0.8625, 0.0372], ["Si", 0.3985, 0.6478, 0.0394], ["Si", 0.6121, 0.3682, 0.0402], ["Si", 0.8777, 0.1392, 0.0484], ["Si", 0.6299, 0.8856, 0.045], ["Si", 0.8584, 0.6266, 0.0402], ["Si", 0.9587, 0.2865, 0.0012], ["Si", 0.2706, 0.9849, 0.0004], ["Si", 0.9737, 0.7434, 0.9913], ["Si", 0.2804, 0.5245, 0.9966], ["Si", 0.5109, 0.204, 0.9981], ["Si", 0.7392, 0.0325, 0.006], ["Si", 0.496, 0.8221, 0.9912], ["Si", 0.7421, 0.4873, 0.9966], ["O", 0.9269, 0.3295, 0.8838], ["O", 0.1217, 0.6218, 0.8814], ["N", 0.6197, 0.1057, 0.9891], ["Si", 0.7009, 0.7636, 0.7686], ["Si", 0.586, 0.0415, 0.6389], ["N", 0.8348, 0.8711, 0.526], ["O", 0.4581, 0.026, 0.6105], ["O", 0.9801, 0.0848, 0.5389], ["O", 0.9537, 0.9922, 0.4634], ["Si", 0.5557, 0.7989, 0.6929], ["O", 0.2952, 0.1965, 0.5192], ["O", 0.8617, 0.3408, 0.4393], ["O", 0.2989, 0.13, 0.6687], ["O", 0.5911, 0.8163, 0.9503], ["O", 0.4066, 0.2902, 0.8187], ["O", 0.9558, 0.3783, 0.7312], ["O", 0.4717, 0.0507, 0.8146], ["Si", 0.1087, 0.5751, 0.9297], ["Si", 0.994, 0.7063, 0.7626], ["O", 0.5362, 0.6965, 0.6549], ["Si", 0.0922, 0.1081, 0.9436], ["Si", 0.8461, 0.0794, 0.65], ["O", 0.7262, 0.0506, 0.6197], ["O", 0.5947, 0.4267, 0.8139], ["O", 0.7415, 0.4876, 0.7502], ["O", 0.8252, 0.3374, 0.8105], ["Si", 0.113, 0.61, 0.4989], ["N", 0.7268, 0.4483, 0.8797], ["Si", 0.6548, 0.5528, 0.4923], ["Si", 0.6323, 0.5392, 0.9084], ["Si", 0.2771, 0.1975, 0.7135], ["Si", 0.538, 0.925, 0.8253], ["O", 0.8533, 0.7695, 0.7802], ["Si", 0.467, 0.5829, 0.6323], ["N", 0.3707, 0.8932, 0.9767], ["Si", 0.65, 0.8081, 0.9052], ["Si", 0.5116, 0.6674, 0.8355], ["O", 0.7266, 0.2439, 0.9254], ["O", 0.6521, 0.8951, 0.7909], ["O", 0.3965, 0.8088, 0.4518], ["O", 0.4656, 0.458, 0.6601], ["O", 0.099, 0.4256, 0.9256], ["O", 0.8612, 0.7112, 0.5938], ["Si", 0.8633, 0.4892, 0.7203], ["Si", 0.0362, 0.0362, 0.5841], ["Si", 0.2333, 0.205, 0.5669], ["O", 0.6408, 0.6921, 0.5161], ["Si", 0.074, 0.5559, 0.8386], ["N", 0.5975, 0.6742, 0.8817], ["O", 0.5131, 0.4869, 0.4824], ["O", 0.1748, 0.7594, 0.6474], ["N", 0.7456, 0.4658, 0.5204], ["La", 0.227, 0.7955, 0.5723], ["O", 0.9943, 0.6371, 0.9534], ["O", 0.8294, 0.204, 0.6763], ["La", 0.9273, 0.3324, 0.524], ["Si", 0.6059, 0.5115, 0.772], ["O", 0.3732, 0.4411, 0.9678], ["O", 0.5934, 0.9243, 0.67], ["O", 0.9661, 0.1192, 0.6192], ["Si", 0.9387, 0.787, 0.5584], ["Si", 0.1468, 0.3338, 0.8883], ["O", 0.3679, 0.1534, 0.751], ["O", 0.9238, 0.5431, 0.8417], ["O", 0.2951, 0.3423, 0.8943], ["O", 0.3575, 0.89, 0.5277], ["N", 0.6149, 0.6571, 0.7927], ["O", 0.8159, 0.9874, 0.9642], ["N", 0.6644, 0.5504, 0.9576], ["Si", 0.9058, 0.8905, 0.9422], ["Si", 0.4673, 0.1833, 0.7876], ["O", 0.6854, 0.7608, 0.7184], ["O", 0.6174, 0.9184, 0.8694], ["O", 0.4457, 0.8089, 0.725], ["O", 0.8893, 0.3802, 0.5913], ["O", 0.4474, 0.8062, 0.826], ["Si", 0.8509, 0.4214, 0.853], ["O", 0.2379, 0.5694, 0.5252], ["O", 0.7765, 0.1128, 0.5062], ["La", 0.6449, 0.311, 0.6986], ["N", 0.9678, 0.2005, 0.9558], ["O", 0.1352, 0.1803, 0.7265], ["N", 0.1421, 0.1516, 0.4388], ["O", 0.1724, 0.6878, 0.4584], ["N", 0.3997, 0.5621, 0.8305], ["O", 0.5389, 0.194, 0.51], ["O", 0.5301, 0.5468, 0.5885], ["Si", 0.7071, 0.8188, 0.4992], ["N", 0.5411, 0.1825, 0.6567], ["O", 0.3015, 0.3436, 0.7061], ["Si", 0.4009, 0.3531, 0.9292], ["Si", 0.4035, 0.1599, 0.6322], ["Si", 0.0335, 0.0638, 0.8747], ["La", 0.0151, 0.228, 0.779], ["Si", 0.4037, 0.1874, 0.4855], ["O", 0.6554, 0.2132, 0.8508], ["O", 0.0982, 0.5321, 0.6461], ["N", 0.1229, 0.1778, 0.892], ["N", 0.4995, 0.4744, 0.7384], ["O", 0.8586, 0.3914, 0.9858], ["N", 0.0219, 0.8868, 0.5888], ["N", 0.2016, 0.1014, 0.9764], ["O", 0.1827, 0.068, 0.5809], ["Si", 0.8712, 0.2224, 0.9155], ["Si", 0.7195, 0.2232, 0.8038], ["O", 0.822, 0.1161, 0.793], ["N", 0.6081, 0.2154, 0.7678], ["N", 0.2891, 0.59, 0.7016], ["O", 0.0388, 0.0205, 0.827], ["N", 0.0923, 0.6362, 0.795], ["Si", 0.3845, 0.4683, 0.7056], ["Si", 0.4369, 0.9131, 0.4873], ["O", 0.8859, 0.9595, 0.6748], ["N", 0.4187, 0.0496, 0.4593], ["N", 0.0279, 0.4916, 0.4783], ["N", 0.5984, 0.9358, 0.4952], ["O", 0.456, 0.2317, 0.9499], ["La", 0.2898, 0.7169, 0.7615], ["La", 0.375, 0.4405, 0.5507], ["Si", 0.6508, 0.3134, 0.8887], ["O", 0.8826, 0.1091, 0.8804], ["O", 0.1229, 0.3026, 0.5636], ["La", 0.7514, 0.5335, 0.5913], ["O", 0.6749, 0.5985, 0.4428], ["O", 0.2226, 0.6113, 0.9591], ["O", 0.323, 0.6063, 0.6171], ["N", 0.6475, 0.1375, 0.437], ["La", 0.9659, 0.7788, 0.6625], ["O", 0.0751, 0.8013, 0.736], ["Si", 0.8882, 0.0091, 0.5084], ["Si", 0.6362, 0.093, 0.4892], ["Si", 0.4595, 0.4208, 0.8375], ["O", 0.8048, 0.829, 0.9052], ["La", 0.0049, 0.3397, 0.6475], ["N", 0.0465, 0.7101, 0.5319], ["La", 0.839, 0.9385, 0.8322], ["O", 0.1204, 0.4048, 0.8417], ["N", 0.3708, 0.3081, 0.4498], ["N", 0.3471, 0.2593, 0.5969], ["Si", 0.214, 0.6178, 0.6568], ["N", 0.5151, 0.4031, 0.8935], ["O", 0.8167, 0.473, 0.6724], ["O", 0.9303, 0.6222, 0.7249], ["N", 0.03, 0.9684, 0.918]]}, "structure_after_r2scan": {"lattice_angstrom": [[10.88, 0.0, 0.0], [0.0, 10.88, 0.0], [0.0, 0.0, 31.984]], "sites_fractional": [["Si", 0.0373, 0.0411, 0.4263], ["Si", 0.2428, 0.2407, 0.4194], ["Si", 0.9649, 0.4549, 0.4324], ["Si", 0.2696, 0.7446, 0.4299], ["Si", 0.5165, 0.0503, 0.4172], ["Si", 0.7537, 0.2403, 0.4166], ["Si", 0.4608, 0.432, 0.4359], ["Si", 0.7343, 0.7324, 0.4305], ["Si", 0.1141, 0.3771, 0.3827], ["Si", 0.3741, 0.1365, 0.3723], ["Si", 0.1394, 0.8774, 0.3877], ["Si", 0.3722, 0.5986, 0.3885], ["Si", 0.6194, 0.3781, 0.3849], ["Si", 0.8837, 0.1155, 0.3784], ["Si", 0.6155, 0.8701, 0.3859], ["Si", 0.8799, 0.6246, 0.3881], ["Si", 0.0004, 0.2492, 0.3388], ["Si", 0.2485, 0.9967, 0.3392], ["Si", 0.0061, 0.7515, 0.3442], ["Si", 0.245, 0.4969, 0.341], ["Si", 0.5071, 0.2599, 0.3371], ["Si", 0.7456, 0.9912, 0.3411], ["Si", 0.4938, 0.7399, 0.3435], ["Si", 0.7502, 0.5053, 0.343], ["Si", 0.125, 0.125, 0.2976], ["Si", 0.375, 0.375, 0.2976], ["Si", 0.125, 0.625, 0.2976], ["Si", 0.375, 0.875, 0.2976], ["Si", 0.625, 0.125, 0.2976], ["Si", 0.875, 0.375, 0.2976], ["Si", 0.625, 0.625, 0.2976], ["Si", 0.875, 0.875, 0.2976], ["Si", 0.0, 0.0, 0.2551], ["Si", 0.25, 0.25, 0.2551], ["Si", 0.0, 0.5, 0.2551], ["Si", 0.25, 0.75, 0.2551], ["Si", 0.5, 0.0, 0.2551], ["Si", 0.75, 0.25, 0.2551], ["Si", 0.5, 0.5, 0.2551], ["Si", 0.75, 0.75, 0.2551], ["Si", 0.125, 0.375, 0.2126], ["Si", 0.375, 0.125, 0.2126], ["Si", 0.125, 0.875, 0.2126], ["Si", 0.375, 0.625, 0.2126], ["Si", 0.625, 0.375, 0.2126], ["Si", 0.875, 0.125, 0.2126], ["Si", 0.625, 0.875, 0.2126], ["Si", 0.875, 0.625, 0.2126], ["Si", 0.0, 0.25, 0.1701], ["Si", 0.25, 0.0, 0.1701], ["Si", 0.0, 0.75, 0.1701], ["Si", 0.25, 0.5, 0.1701], ["Si", 0.5, 0.25, 0.1701], ["Si", 0.75, 0.0, 0.1701], ["Si", 0.5, 0.75, 0.1701], ["Si", 0.75, 0.5, 0.1701], ["Si", 0.125, 0.125, 0.1276], ["Si", 0.375, 0.375, 0.1276], ["Si", 0.125, 0.625, 0.1276], ["Si", 0.375, 0.875, 0.1276], ["Si", 0.625, 0.125, 0.1276], ["Si", 0.875, 0.375, 0.1276], ["Si", 0.625, 0.625, 0.1276], ["Si", 0.875, 0.875, 0.1276], ["Si", 0.0057, 0.9941, 0.0843], ["Si", 0.2425, 0.2588, 0.0839], ["Si", 0.0002, 0.504, 0.0822], ["Si", 0.2533, 0.7475, 0.083], ["Si", 0.5013, 0.9995, 0.0873], ["Si", 0.7426, 0.2542, 0.0867], ["Si", 0.5003, 0.5022, 0.0835], ["Si", 0.7507, 0.7479, 0.0862], ["Si", 0.1305, 0.3881, 0.0355], ["Si", 0.3719, 0.1246, 0.049], ["Si", 0.1212, 0.8601, 0.0386], ["Si", 0.3993, 0.6453, 0.0392], ["Si", 0.6135, 0.367, 0.0411], ["Si", 0.8827, 0.1377, 0.0497], ["Si", 0.6328, 0.8801, 0.0465], ["Si", 0.8618, 0.6245, 0.0407], ["Si", 0.9605, 0.284, 0.0019], ["Si", 0.268, 0.9866, 0.0039], ["Si", 0.9753, 0.7424, 0.9916], ["Si", 0.2838, 0.5169, 0.997], ["Si", 0.5106, 0.2051, 0.0008], ["Si", 0.7463, 0.0276, 0.0085], ["Si", 0.5015, 0.812, 0.9935], ["Si", 0.7441, 0.4858, 0.9985], ["O", 0.9248, 0.3195, 0.8844], ["O", 0.128, 0.6179, 0.8816], ["N", 0.6249, 0.1098, 0.001], ["Si", 0.692, 0.7539, 0.7687], ["Si", 0.5833, 0.0326, 0.6378], ["N", 0.8281, 0.8663, 0.5271], ["O", 0.4555, 0.018, 0.6096], ["O", 0.9761, 0.0769, 0.5396], ["O", 0.9478, 0.9888, 0.4642], ["Si", 0.5495, 0.7924, 0.6924], ["O", 0.2903, 0.1955, 0.5209], ["O", 0.8588, 0.3366, 0.4406], ["O", 0.2997, 0.1144, 0.6696], ["O", 0.5883, 0.8184, 0.9504], ["O", 0.4057, 0.2813, 0.821], ["O", 0.9465, 0.3729, 0.7302], ["O", 0.4702, 0.0453, 0.8159], ["Si", 0.1146, 0.5704, 0.9296], ["Si", 0.9846, 0.6957, 0.7631], ["O", 0.527, 0.6894, 0.6549], ["Si", 0.0918, 0.1043, 0.9448], ["Si", 0.8414, 0.0709, 0.6502], ["O", 0.7237, 0.0407, 0.6189], ["O", 0.5933, 0.421, 0.8157], ["O", 0.7325, 0.4807, 0.7497], ["O", 0.8232, 0.3385, 0.8115], ["Si", 0.107, 0.6057, 0.4998], ["N", 0.7277, 0.4421, 0.8824], ["Si", 0.6494, 0.5486, 0.4926], ["Si", 0.634, 0.5352, 0.9101], ["Si", 0.2764, 0.1868, 0.7132], ["Si", 0.5336, 0.9174, 0.8254], ["O", 0.8441, 0.7572, 0.7814], ["Si", 0.4593, 0.5739, 0.6329], ["N", 0.3774, 0.8943, 0.987], ["Si", 0.6488, 0.8031, 0.9053], ["Si", 0.505, 0.6597, 0.8367], ["O", 0.726, 0.2364, 0.9274], ["O", 0.6456, 0.8869, 0.7906], ["O", 0.3916, 0.8023, 0.4539], ["O", 0.4627, 0.4525, 0.6622], ["O", 0.0969, 0.4215, 0.9263], ["O", 0.8529, 0.7056, 0.5948], ["Si", 0.8533, 0.4834, 0.7191], ["Si", 0.0323, 0.0279, 0.5845], ["Si", 0.2277, 0.1982, 0.5687], ["O", 0.6367, 0.6867, 0.5173], ["Si", 0.0757, 0.5496, 0.8395], ["N", 0.595, 0.6685, 0.8831], ["O", 0.5075, 0.4843, 0.4831], ["O", 0.1721, 0.7529, 0.6496], ["N", 0.7395, 0.459, 0.5205], ["La", 0.2208, 0.7838, 0.5722], ["O", 0.0052, 0.6348, 0.9555], ["O", 0.8223, 0.197, 0.6756], ["La", 0.9211, 0.3256, 0.5243], ["Si", 0.5977, 0.503, 0.7726], ["O", 0.3774, 0.4257, 0.9714], ["O", 0.5893, 0.917, 0.6697], ["O", 0.9631, 0.1098, 0.6202], ["Si", 0.9313, 0.7805, 0.5592], ["Si", 0.1457, 0.3269, 0.8894], ["O", 0.3677, 0.148, 0.7516], ["O", 0.9268, 0.5386, 0.847], ["O", 0.293, 0.3321, 0.8982], ["O", 0.3518, 0.8856, 0.5291], ["N", 0.6058, 0.6489, 0.7934], ["O", 0.813, 0.9843, 0.9652], ["N", 0.6661, 0.5497, 0.9594], ["Si", 0.9039, 0.8878, 0.9426], ["Si", 0.4666, 0.1776, 0.7883], ["O", 0.6769, 0.7511, 0.7186], ["O", 0.6158, 0.9122, 0.8693], ["O", 0.44, 0.8047, 0.7248], ["O", 0.8781, 0.3715, 0.5911], ["O", 0.4423, 0.7997, 0.8279], ["Si", 0.8509, 0.4168, 0.8548], ["O", 0.2327, 0.568, 0.5267], ["O", 0.7713, 0.1077, 0.5078], ["La", 0.6381, 0.3024, 0.6984], ["N", 0.9665, 0.1959, 0.9571], ["O", 0.1356, 0.1675, 0.7274], ["N", 0.1382, 0.1477, 0.4407], ["O", 0.1661, 0.6874, 0.4603], ["N", 0.3957, 0.5526, 0.8352], ["O", 0.5326, 0.1875, 0.5119], ["O", 0.5207, 0.5364, 0.589], ["Si", 0.7017, 0.8137, 0.4995], ["N", 0.5387, 0.1725, 0.6564], ["O", 0.2968, 0.3326, 0.7046], ["Si", 0.4033, 0.3418, 0.931], ["Si", 0.4005, 0.1499, 0.6322], ["Si", 0.0326, 0.0544, 0.8761], ["La", 0.0128, 0.2266, 0.7771], ["Si", 0.3983, 0.1824, 0.4868], ["O", 0.6593, 0.208, 0.8522], ["O", 0.0862, 0.5291, 0.6474], ["N", 0.1211, 0.1705, 0.8934], ["N", 0.4864, 0.4602, 0.742], ["O", 0.8598, 0.3891, 0.9884], ["N", 0.0161, 0.8784, 0.59], ["N", 0.1979, 0.0996, 0.9793], ["O", 0.1785, 0.0604, 0.582], ["Si", 0.8699, 0.2133, 0.9162], ["Si", 0.7188, 0.2236, 0.8047], ["O", 0.8224, 0.1172, 0.7942], ["N", 0.6071, 0.2112, 0.7694], ["N", 0.2805, 0.5798, 0.7026], ["O", 0.0373, 0.0077, 0.829], ["N", 0.0858, 0.6261, 0.7949], ["Si", 0.3772, 0.4592, 0.7068], ["Si", 0.4313, 0.9082, 0.4886], ["O", 0.8784, 0.9531, 0.6768], ["N", 0.4131, 0.045, 0.4608], ["N", 0.0253, 0.4853, 0.4795], ["N", 0.5926, 0.9311, 0.4969], ["O", 0.4603, 0.2202, 0.952], ["La", 0.275, 0.7221, 0.7582], ["La", 0.3666, 0.4316, 0.5503], ["Si", 0.6514, 0.3068, 0.8903], ["O", 0.881, 0.0977, 0.8822], ["O", 0.1154, 0.2943, 0.5668], ["La", 0.7421, 0.5275, 0.5905], ["O", 0.671, 0.5963, 0.4436], ["O", 0.2327, 0.6021, 0.9581], ["O", 0.3145, 0.5943, 0.6183], ["N", 0.6424, 0.1359, 0.4388], ["La", 0.9611, 0.7732, 0.662], ["O", 0.0645, 0.7952, 0.7379], ["Si", 0.8823, 0.0033, 0.5092], ["Si", 0.6307, 0.0881, 0.4907], ["Si", 0.4581, 0.4131, 0.839], ["O", 0.8038, 0.8264, 0.9059], ["La", 0.997, 0.3336, 0.6459], ["N", 0.0384, 0.7016, 0.5335], ["La", 0.834, 0.9365, 0.8301], ["O", 0.1215, 0.3983, 0.8431], ["N", 0.3657, 0.3051, 0.4518], ["N", 0.341, 0.2529, 0.5988], ["Si", 0.2064, 0.6092, 0.6576], ["N", 0.5151, 0.3929, 0.8955], ["O", 0.8058, 0.4675, 0.6716], ["O", 0.9218, 0.6151, 0.7247], ["N", 0.0317, 0.9637, 0.9206]]}, "definitions": "The barrier for holes is the channel's valence edge less the insulator's, and that for electrons is the insulator's conduction edge less the channel's. By our own rule, the glass's valence edge passes over one filled level for every 20 anions, which in oxides usually puts it 0.2 to 0.7 eV under the highest, and with nitrogen can put it further. Its conduction edge passes over up to as many empty levels that are spread over fewer than ten atoms.", "run_times": ["r²SCAN and HSE06 on the channel's crystal in our DFT code (8 atoms): 26 s on 16 vCPUs (Intel Xeon).", "melt, quench and vibrations of the glass with PET-MAD, 6 runs (114 atoms): 2,198 to 2,307 s each on 4 vCPUs (AMD EPYC).", "r²SCAN relaxation of the glass in our DFT code, 6 runs (114 atoms): 199 to 964 s each on 16 vCPUs (AMD EPYC, Intel Xeon).", "levels of the glass in our DFT code, once with HSE06 and twice with dielectric-dependent PBE0, 6 runs (114 atoms): 216 to 518 s each on 16 vCPUs (AMD EPYC, Intel Xeon).", "melt and quench of the insulator on the channel with PET-MAD, 10 runs (232 atoms): 568 to 1,410 s each on 16 vCPUs (AMD EPYC, Intel Xeon).", "r²SCAN relaxation of the stack in our DFT code, 10 runs (232 atoms): 103 to 299 s each on 16 vCPUs (AMD EPYC, Intel Xeon)."]}